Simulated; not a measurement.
{"formula": "Y2Ru2B2C", "space_group": "C2/m", "property": "plasma frequency and Fermi velocity", "method": {"name": "r²SCAN", "program": "The DFT code and BoltzTraP2 26.3.1", "known_error": "In our tests on 28 metals, its plasma frequencies missed the measured ones by 13% in the median and were mostly too high, most of all in the magnets Fe and FeSn, at 1.7 and 2.6 times the measured."}, "notes": ["BoltzTraP2 interpolated the bands from 523 irreducible k-points. The sums over the Fermi surface are at 300 K, without spin–orbit coupling. The plasma frequency is Drude's, unscreened. All electrons are taken to have one mean free path λ, which isn't calculated. Correlations that make electrons heavier are left out."], "values": {"plasma_frequency_eV": 3.39, "rms_fermi_velocity_1e5_m_per_s": 4.33, "resistivity_times_mean_free_path_1e-16_ohm_m2": 20.2, "lowest_plasma_frequency_eV": 1.73, "highest_plasma_frequency_eV": 4.66, "resistivity_times_mean_free_path_along_best_axis_1e-16_ohm_m2": 11.8, "resistivity_times_mean_free_path_along_worst_axis_1e-16_ohm_m2": 60.2}, "structure": {"cell": {"a": 10.767, "b": 3.67, "c": 6.585, "beta": 126.69}, "sites": [["Y", "4i", 0.4365, 0, 0.6823], ["Ru", "4i", 0.2055, 0, 0.1032], ["B", "4i", 0.185, 0, 0.7486], ["C", "2a", 0, 0, 0]], "relaxed_in": "r²SCAN", "starting_structure": "a calculated one from the Alexandria database"}, "ground_state": {"method": "r²SCAN", "program": "dft", "energy_above_hull_meV_per_atom": 11, "magnetic_order": "none"}, "notes_on_the_results": {"notes": ["The plasma frequency is 4.66 eV along b, 3.13 at 15° from a and 1.73 at 15° from the normal to the ab plane, with a root mean square of 3.39. On their own k-mesh, these sums have 0.35 states per eV and atom at the Fermi level.", "The resistivity times λ is 11.8 × 10⁻¹⁶ Ω m² along b, 21.3 at 14° from a and 60.2 at 14° from the normal to the ab plane, with a harmonic mean of 20.2."]}, "run_times": {"this_property": ["r²SCAN single point with band energies, 3 runs (7 atoms, 432 k-points): from 6 s (bands at 205 k-points) to 10 s (bands at 320 k-points) on 16 vCPUs (AMD EPYC), summing to 24 s.", "BoltzTraP2, band interpolation and Boltzmann transport, 2 runs (7 atoms, 4 bands): 3 s (205 irreducible k-points) and 3 s (523 irreducible k-points) on 4 vCPUs (Intel Xeon).", "Together these used 6.8 vCPU-minutes."]}}